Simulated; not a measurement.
{"formula": "RbNaTl2I4", "space_group": "P2/m", "property": "Bader charges", "method": {"name": "r²SCAN+rVV10, with Bader's analysis of the density", "program": "our DFT code", "known_error": "In our tests on over 100 crystals, our DFT code's and VASP's mean charges of an element differed by 0.01 e in the median, and by about 0.3 e at most, in perchlorates, where our DFT code's match a calculation with all the electrons."}, "notes": ["A Bader charge is not an oxidation state: in a salt it's usually smaller, and in an alloy it also counts how the atoms share the space.", "Our own script averages the atoms' charges, and gives any maximum of the density on a bond between two like atoms of a non-metal or metalloid to those atoms.", "The values leave out spin–orbit coupling.", "The remaining notes are on the crystal's structure and ground state.", "Without spin–orbit coupling, the gap in r²SCAN+rVV10 of a halide of Tl or Pb is typically about 10% too narrow.", "With spin–orbit coupling a gap in r²SCAN+rVV10 is usually too narrow, so it needn't be nearer the real one than the gap without."], "values": {"mean_charges_e": {"Rb": 0.8, "Na": 0.88, "Tl": 0.6, "I": -0.72}, "mean_basin_volumes_Å3": {"Rb": 28.3, "Na": 11.4, "Tl": 34.4, "I": 56.2}}, "structure": {"cell": {"a": 8.498, "b": 4.867, "c": 8.533, "beta": 109.01}, "sites": [["Rb", "1a", 0, 0, 0], ["Na", "1e", 0.5, 0.5, 0], ["Tl", "1f", 0, 0.5, 0.5], ["Tl", "1g", 0.5, 0, 0.5], ["I", "2m", 0.2696, 0, 0.7631], ["I", "2n", 0.2663, 0.5, 0.2471]], "relaxed_in": "r²SCAN+rVV10", "starting_structure": "a calculated one from the Alexandria database"}, "ground_state": {"method": "r²SCAN+rVV10", "program": "our DFT code", "energy_above_hull_meV_per_atom": 37, "magnetic_order": "none"}, "run_times": {"this_property": ["Our DFT code, r²SCAN+rVV10 single point with Bader charges (8 atoms, 120 k-points): 37 s on 4 vCPUs (Intel Xeon)."]}}